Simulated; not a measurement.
{"formula": "Cd4Te2SeS", "space_group": "I-42m", "property": "quasiparticle band gap", "method": {"name": "G₀W₀ from r²SCAN, without phonons or spin–orbit coupling, but for the values that name the coupling", "program": "dft", "known_error": "In our tests on 16 semiconductors with heavy atoms, none an oxide, G₀W₀ from r²SCAN missed the measured band gap by 0.2 eV on average without spin–orbit coupling, and by 0.13 with it."}, "notes": ["For the gap with spin–orbit coupling, each band edge is moved as the coupling moves it in r²SCAN.", "The DFT code gives the quasiparticle levels, and our own scripts extrapolate them in plane waves and k-points and interpolate them onto a denser mesh of k-points."], "values": {"band_gap_eV": 1.6, "gap_type": "direct", "valence_top_at": "Γ", "conduction_bottom_at": "Γ", "least_direct_gap_eV": 1.6, "numerical_error_eV": 0.07, "quasiparticle_weight_at_valence_top": 0.77, "quasiparticle_weight_at_conduction_bottom": 0.79, "gap_between_the_same_states_in_r²SCAN_eV": 0.98, "gap_between_the_same_states_with_bare_exchange_eV": 6.3, "band_gap_with_spin_orbit_eV": 1.4, "least_direct_gap_with_spin_orbit_eV": 1.4}, "structure": {"cell": {"a": 6.262, "c": 12.422}, "sites": [["Cd", "8i", 0.2426, 0.2426, 0.3871], ["Te", "4d", 0, 0.5, 0.25], ["Se", "2a", 0, 0, 0], ["S", "2b", 0, 0, 0.5]], "relaxed_in": "r²SCAN+rVV10", "starting_structure": "a calculated one from the Alexandria database"}, "ground_state": {"method": "r²SCAN+rVV10", "program": "dft", "energy_above_hull_meV_per_atom": 26, "band_gap_eV": 0.93, "band_gap_with_spin_orbit_eV": 0.72, "magnetic_order": "none"}, "notes_on_the_results": {"notes": ["G₀W₀ starts from r²SCAN without rVV10, whose gap on this structure is 0.98 eV.", "On 64 k-points, with the screening and the empty bands cut off at 100 eV, G₀W₀'s gap is an unconverged 1.45 eV. Extrapolating the mesh, from 32 and 64 points, changes that by +0.05 eV. Extrapolating the basis, by runs with harder PAW files and cutoffs of up to 260 eV on a coarser mesh, and by a remainder that is fitted to higher cutoffs in small cells, changes it by +0.10 eV. The numerical error is about ±0.07 eV, mostly from the basis."]}, "run_times": {"this_property": ["G₀W₀@r²SCAN quasiparticle energies with their ground state, 4 runs (8 atoms): from 14 s (4 k-points, 620 bands, 100 eV screening cutoff) to 59 s (32 k-points, 620 bands, 100 eV screening cutoff) on 4 vCPUs (AMD EPYC), summing to 2.4 min.", "G₀W₀@r²SCAN quasiparticle energies with their ground state, 2 runs (8 atoms): 28 s (4×4×4 k-mesh, 620 bands, 100 eV screening cutoff) and 38 s (4 k-points, 2,386 bands, 260 eV screening cutoff) on 16 vCPUs (AMD EPYC).", "r²SCAN+rVV10 single point with band energies (8 atoms, 5×5×5 k-mesh, bands at 8 k-points): 26 s on 4 vCPUs (AMD EPYC 7R32).", "r²SCAN single point, 2 runs (8 atoms): 8 s (36 k-points) and 11 s (147 k-points) on 4 vCPUs (Intel Xeon).", "r²SCAN single point with band energies, 2 runs (8 atoms, 5×5×5 k-mesh): 9 s (bands at 3 k-points) and 32 s (bands at 61 k-points) on 4 vCPUs (Intel Xeon).", "r²SCAN+SOC single point with band energies (8 atoms, 75 k-points, with a search for the band edges over many further k-points): 16 s on 16 vCPUs (AMD EPYC).", "Together these used 37 vCPU-minutes."]}}